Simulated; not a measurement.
{"formula": "Ca5Si2O8(CO3)", "space_group": "P2_1/c", "property": "point defect", "of": {"defect": "N on O's site", "site": ["O", "4e", 0.2638, 0.6974, 0.2141]}, "method": {"name": "HSE06 supercell at one k-point, with the atoms held where r²SCAN left them after a search in PBEsol, and corrected for its size", "program": "VASP 6.6.1, with our DFT code for the band gap and the permittivities, and pydefect 0.10.1 for the correction"}, "notes": ["The remaining notes are on the crystal's structure and ground state.", "The gap in r²SCAN is typically 20 to 30% too narrow, by our tests."], "caution": "Some of these results are doubtful; see the notes after them.", "values": {"stable_charges": null, "transition_levels": null}, "structure": {"cell": {"a": 14.145, "b": 6.687, "c": 10.456, "beta": 101.35}, "sites": [["Ca", "4e", 0.0445, 0.0608, 0.2602], ["Ca", "4e", 0.111, 0.7418, 0.0323], ["Ca", "4e", 0.3262, 0.0082, 0.1333], ["Ca", "4e", 0.3308, 0.0086, 0.5458], ["Ca", "4e", 0.4264, 0.6599, 0.3595], ["Si", "4e", 0.1044, 0.2497, 0.0266], ["Si", "4e", 0.4434, 0.223, 0.3666], ["C", "4e", 0.2196, 0.6994, 0.3114], ["O", "4e", 0.0305, 0.1617, 0.8991], ["O", "4e", 0.0337, 0.1523, 0.6162], ["O", "4e", 0.1288, 0.7181, 0.2924], ["O", "4e", 0.1653, 0.0686, 0.1095], ["O", "4e", 0.17, 0.0766, 0.4769], ["O", "4e", 0.2638, 0.6974, 0.2141], ["O", "4e", 0.2703, 0.688, 0.4289], ["O", "4e", 0.3887, 0.1667, 0.7349], ["O", "4e", 0.4031, 0.505, 0.8607], ["O", "4e", 0.418, 0.1641, 0.9948], ["O", "4e", 0.4406, 0.7415, 0.1265]], "relaxed_in": "r²SCAN", "starting_structure": "a measured one from the Crystallography Open Database"}, "ground_state": {"method": "r²SCAN", "program": "our DFT code", "energy_above_hull_meV_per_atom": 0, "magnetic_order": "none"}, "notes_on_the_results": {"notes": ["Charges from +1 to −1 were calculated, in a supercell of 152 atoms whose images lie 12.4 Å apart. There, at one mean-value k-point, away from Γ, VASP relaxed eleven defect structures with PBEsol, and then, with r²SCAN, the best at each charge that the defect held. A relaxation stops, often at its first step in the second functional, once it is predicted to gain under 4 meV more in the first or 8 meV in the second, and that gain is counted. One that runs out of steps may have up to 50 meV left. The size correction (after Kumagai and Oba) uses a static permittivity of 8.6 to 11.8 by axis. Of three sites it is on the one that is lowest at a charge of −1, by 1.53 and 1.71 eV in PBEsol. Its other charges were started only there, and on another site its levels may differ. Of the eleven sites that O has, only three were calculated.", "VASP then ran HSE06 on three of the defect's structures and on the perfect cell, with the atoms held. Those are the states that were stable in r²SCAN or might become so, and the hybrid hasn't tested any other charge. The valence-band top is the perfect cell's highest level, moved by r²SCAN's step from its k-point to the true top, and the gap of 6.4 eV is HSE06's by our DFT code.", "Its levels in HSE06 aren't settled, since not every run finished soundly.", "Counting from the valence-band top, the study from r²SCAN's energies, in the same gap, has (+1/0) at 0.22 eV; (0/−1) at 2.09 eV. Not all of that study's levels are settled.", "These further numbers aren't settled. By HSE06's own states, at 0 and −1, (0/−1) lies 2.04 eV above the valence-band top."], "on_the_method": {"known_error": "Only two deep acceptors' levels were checked, which were 0.06 and 0.13 eV deeper than measured."}}, "run_times": {"this_property": ["Our DFT code, r²SCAN single point (76 atoms, 12 k-points): 11 s on 16 vCPUs (AMD EPYC).", "Our DFT code, HSE06 single point with band energies (76 atoms, 9 k-points, bands at 1 k-point): 6.3 min on 32 vCPUs (AMD EPYC).", "Our DFT code, r²SCAN single point with band energies (76 atoms, 30 k-points, bands at 4 k-points): 28 s on 16 vCPUs (AMD EPYC).", "Our DFT code, r²SCAN DFPT Γ-point phonons, permittivity and Born charges with their ground state (76 atoms, 12 k-points, further k-points of its own for the field's response): 6.1 min on 16 vCPUs (AMD EPYC).", "pydefect, finite-size charge corrections, 11 runs: 2 to 3 s each on 4 vCPUs, summing to 29 s.", "Its runs, timed or not, include those on the perfect crystal, and the semilocal search for the defect's structures."]}}